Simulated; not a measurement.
{"series": "Guests making the same hops into vacancies of amorphous Cu₅₀Zr₅₀, in which only the guest changes", "guest": "Pt", "host": "amorphous Cu₅₀Zr₅₀", "what": "One Pt atom on a site of Cu or Zr, hopping into a vacancy of that site's element beside it. A real glass needn't diffuse by vacancies, which can close up, above all when it's warm.", "method": "Plane-wave PAW DFT in our DFT code, in neutral cells at the host's own lattice, with a Gaussian smearing of 0.1 eV and no vibrational terms. r²SCAN relaxed the atoms to about 0.025 eV/Å, and ran climbing-image elastic bands to 0.06, at the one k-point (¼, ¼, ¼) and without the program's default test that a top has only one unstable direction. Its energies are single points with a search for lower electronic states, on a shifted 2×2×2 mesh, with a smooth cutoff centred on 570 eV, and are extrapolated to no smearing. PBEsol and RPBE have the same structures, scaled to the host's volume in that functional, with no relaxation or search of their own, so a very low barrier can come out negative. They start from r²SCAN's state, or for a foreign guest from V to Ni afresh, with a moment on it.", "search": "The learned potential PET-MAD-S 1.6 tried 96 random vacancies, each with up to three of its nearest like atoms. 54 stayed open at both ends of a hop with a barrier, and each took its easiest such hop. r²SCAN ran 12 of them for the host's own atom, and these are among those that it confirmed. So they aren't a fair sample of all its sites, and probably favour that atom over a guest. A guest starts from that atom's band. The potential also relaxed three bowed paths for it, and r²SCAN ran the lowest that went another way, if that was about as low. Other neighbours' hops, and the vacancy's way back round the guest, weren't tried.", "definitions": "The substitution energy is that of exchanging a host atom for the guest, with both elements as reservoirs. It and the binding count from any lower state to which the host relaxed once its atom was put back (host_settled_by_eV). A vacancy's formation energy is against its own element too. The binding is positive where the guest makes the vacancy cheaper to form. The barrier is the path's top over its start. The activation over the host's own atom is the guest's barrier, less that atom's on the same hop and less the binding. An element's reference is its crystal, relaxed in each functional: face-centred cubic Pt; face-centred cubic Cu; hexagonal close-packed Zr. A rate is (kT/h) exp(−barrier/kT), with that prefactor assumed, for a guest that is already at the start. It ignores the hop back, and so is no rate of diffusion. Neighbours lie within 0.45 Å of the sum of the two covalent radii. Charges and volumes are Bader's, and are null where the program warned of unstable basins at or beside the guest, and for Be, whose charges proved erratic. Moments are Hirshfeld's, and in a host that is otherwise no magnet a small one on the cell alone may be an artefact. atoms_near lists those within 3.6 Å of the guest, by their x, y and z from it in Å. band is at the one k-point, and gives each image's distance of the guest from its start in Å, and its energy in eV. Of the other bands, an unfinished one was usually stopped as too high, so its top is no saddle, and one to no well ends under 0.05 eV below its top. band's_warnings are the program's own codes. estimated_change_at_a_relaxed_volume_eV comes from the pressures and the bulk modulus, and isn't included in any value.", "lab_check": "This missed its check. In 14 cases in glasses of metals alone, changes between guests in the main method's mean activation over the host's own atom were set against those in measured activation energies of diffusion (Hahn et al., 1987; Dörner and Mehrer, 1991; Sharma et al., 1994; Faupel et al., 2003). They were off by a mean of 0.28 eV, or 99% of their measured size, and 3 of the 6 over 0.3 eV had the right sign. No barrier, binding, substitution energy or vacancy's energy was checked by itself.", "known_errors": "Sites differ, and one guest's barriers in one host scatter by a median 60% of their mean. A missed path leaves a barrier too high. Twice as many bowed paths from another seed moved 48 barriers by a mean of 0.000 eV (0.0% of their mean size). Going from the one k-point to the mesh moved 1309 barriers of voids and vacancies by a mean of 0.05 eV (5% of their mean size), and a 3×3×3 mesh then moved 16 voids' barriers by a mean of 0.02 eV (1% of their mean size). VASP's r²SCAN, on the same structures, differed from 23 barriers by a mean of 0.005 eV (0.5% of their mean size). The test of a top's order left 13 voids' barriers unchanged, 12 of them in metallic glasses. Three more, in trial cells of nitrides, gave no comparison, as the repeat found a lower start. No larger cell was tried.", "the_host": {"cells": "3 periodic cells with no surface, chosen from four or five for a low energy and no strong Bragg peak, though so small a cell can be partly ordered or demixed. Learned potentials quenched them from the melt (NEP89, under 1 GPa, at about 1 and 6 K/ps). The learned PET-MAD-S 1.6 annealed each briefly and kept whichever of 530 or more local disturbances, swaps of unlike atoms among them, lowered it, and r²SCAN relaxed it to about zero stress. Such a glass can still settle further, and a deposited film can be more porous, less pure or crystalline.", "atoms_in_a_cell": {"Cu": 50, "Zr": 50}, "in_r²SCAN_without_spin": {"density_g_cm3": 7.39, "one_cell's_rough_bulk_modulus_GPa": 120, "states_at_the_Fermi_level_per_eV_and_atom": 0.82}}, "over_the_hops": {"on_Cu_sites": {"substitution_energy_eV": {"count": 3, "mean": {"r²SCAN": -1.93, "PBEsol": -1.71, "RPBE": -1.77}, "r²SCAN's_range": [-2.23, -1.75], "r²SCAN's_standard_error": 0.15, "methods'_agreement_beyond_0.05_eV": {"on_each_member's_sign": {"agree": 3, "disagree": 0}, "on_each_pair's_order": {"agree": 2, "disagree": 0, "too_close_to_tell": 1}}}, "binding_to_the_vacancy_eV": {"count": 3, "mean": {"r²SCAN": 0.18, "PBEsol": 0.16, "RPBE": 0.14}, "r²SCAN's_range": [0.06, 0.32], "r²SCAN's_standard_error": 0.08, "methods'_agreement_beyond_0.05_eV": {"on_each_member's_sign": {"agree": 2, "disagree": 0, "too_close_to_tell": 1}, "on_each_pair's_order": {"agree": 3, "disagree": 0}}}, "barrier_eV": {"count": 3, "mean": {"r²SCAN": 1.03, "PBEsol": 1.03, "RPBE": 0.98}, "r²SCAN's_range": [0.27, 2.13], "r²SCAN's_standard_error": 0.56, "methods'_agreement_beyond_0.05_eV": {"on_each_member's_sign": {"agree": 3, "disagree": 0}, "on_each_pair's_order": {"agree": 3, "disagree": 0}}}, "activation_over_the_host's_own_atom_eV": {"count": 3, "mean": {"r²SCAN": 0.01, "PBEsol": 0.04, "RPBE": 0.08}, "r²SCAN's_range": [-0.17], "r²SCAN's_standard_error": 0.11, "methods'_agreement_beyond_0.05_eV": {"on_each_member's_sign": {"agree": 2, "disagree": 0, "too_close_to_tell": 1}, "on_each_pair's_order": {"agree": 3, "disagree": 0}}}}, "on_Zr_sites": {"substitution_energy_eV": {"count": 1, "mean": {"r²SCAN": -1.2, "PBEsol": -1.12, "RPBE": -1.08}, "methods'_agreement_beyond_0.05_eV": {"on_each_member's_sign": {"agree": 1, "disagree": 0}}}, "binding_to_the_vacancy_eV": null, "barrier_eV": null, "activation_over_the_host's_own_atom_eV": null}}, "hops": [{"hop": 1, "cell": 1, "between_sites_of": "Cu", "doubts": ["Some of these results are doubtful; see the notes after them."], "barrier_eV": {"r²SCAN": 0.71, "PBEsol": 0.75, "RPBE": 0.77}, "end_over_start_eV": {"r²SCAN": 0.73, "PBEsol": 0.78, "RPBE": 0.79}, "substitution_energy_eV": {"r²SCAN": -1.75, "PBEsol": -1.54, "RPBE": -1.61}, "binding_to_the_vacancy_eV": {"r²SCAN": 0.15, "PBEsol": 0.13, "RPBE": 0.14}, "activation_over_the_host's_own_atom_eV": {"r²SCAN": -0.01, "PBEsol": 0.04, "RPBE": 0.13}, "barrier_of_the_host's_own_atom_eV": {"r²SCAN": 0.57, "PBEsol": 0.59, "RPBE": 0.5}, "vacancy's_formation_energy_with_no_guest_eV": {"r²SCAN": 0.63, "PBEsol": 0.57, "RPBE": 0.49}, "log10_of_the_hop's_rate_per_s": {"100 °C": {"r²SCAN": 3.3, "PBEsol": 2.7, "RPBE": 2.5, "spread": 0.8}, "400 °C": {"r²SCAN": 7.9, "PBEsol": 7.5, "RPBE": 7.4, "spread": 0.5}}, "in_r²SCAN": {"with_no_vacancy": {"distance_from_the_site_Å": 0.0, "neighbours": {"Cu": {"count": 4, "shortest_Å": 2.56, "mean_Å": 2.69}, "Zr": {"count": 6, "shortest_Å": 2.69, "mean_Å": 2.77}}, "charge_e": -1.81, "volume_Å³": 23.1, "moment_μB": 0.0}, "at_the_start": {"neighbours": {"Cu": {"count": 4, "shortest_Å": 2.61, "mean_Å": 2.81}, "Zr": {"count": 6, "shortest_Å": 2.67, "mean_Å": 2.76}}, "charge_e": null, "moment_μB": 0.0}, "at_the_top": {"neighbours": {"Cu": {"count": 6, "shortest_Å": 2.49, "mean_Å": 2.79}, "Zr": {"count": 5, "shortest_Å": 2.65, "mean_Å": 2.86}}, "charge_e": -1.54, "volume_Å³": 24.3, "moment_μB": 0.0, "atoms_near": "Cu -0.78 -2.32 -0.48; Cu 0.01 2.01 -1.51; Zr 2.06 -0.84 1.44; Cu 0.34 -1.03 -2.47; Zr -2.03 1.79 0.21; Cu -1.58 0.42 -2.43; Zr -1.92 -1.16 1.89; Zr 2.47 0.34 -1.62; Zr 1.58 2.50 0.68; Cu -2.91 -0.81 -0.47; Cu 1.62 -2.52 -0.66"}, "moving_most_across_the_top": "the guest", "at_the_end": {"neighbours": {"Cu": {"count": 5, "shortest_Å": 2.51, "mean_Å": 2.69}, "Zr": {"count": 5, "shortest_Å": 2.66, "mean_Å": 2.85}}, "charge_e": -1.54, "volume_Å³": 23.9, "moment_μB": 0.0}, "jump_Å": 2.05, "neighbours_left_behind": 5, "other_atoms_that_moved_over_1_Å": [], "band": [[0.0, 0.0], [0.4, 0.1], [0.8, 0.33], [1.4, 0.65], [1.8, 0.61], [2.0, 0.65], [2.0, 0.64]], "moved_with_spin": false, "rise_in_the_cell's_pressure_from_start_to_top_GPa": 0.12, "estimated_change_at_a_relaxed_volume_eV": {"barrier": 0.0}}, "notes_on_the_results": {"doubts": ["The end lies under 0.05 eV below the top, on the band or in the single points, so the guest may fall straight back."]}}, {"hop": 2, "cell": 1, "between_sites_of": "Zr", "no_barrier": "Beside this guest, a host atom (Cu) moved into the vacancy, so the guest doesn't make this hop.", "no_binding": "The vacancy didn't stay open beside this guest.", "substitution_energy_eV": {"r²SCAN": -1.2, "PBEsol": -1.12, "RPBE": -1.08}, "barrier_of_the_host's_own_atom_eV": {"r²SCAN": 0.26, "PBEsol": 0.25, "RPBE": 0.29}, "vacancy's_formation_energy_with_no_guest_eV": {"r²SCAN": 2.32, "PBEsol": 2.31, "RPBE": 2.01}, "in_r²SCAN": {"with_no_vacancy": {"distance_from_the_site_Å": 0.2, "neighbours": {"Cu": {"count": 5, "shortest_Å": 2.68, "mean_Å": 2.72}, "Zr": {"count": 7, "shortest_Å": 2.78, "mean_Å": 3.11}}, "charge_e": null, "moment_μB": 0.0}, "at_the_start": {"neighbours": {"Cu": {"count": 5, "shortest_Å": 2.66, "mean_Å": 2.71}, "Zr": {"count": 7, "shortest_Å": 2.78, "mean_Å": 3.04}}, "charge_e": null, "moment_μB": 0.0, "cell's_moment_μB": 0.7, "atoms_near": "Cu -1.21 0.22 -2.36; Cu -0.84 2.08 1.44; Cu -1.54 -2.20 0.36; Cu 0.71 -2.23 1.43; Cu 1.66 1.95 1.06; Zr 2.57 -1.06 -0.02; Zr -2.80 0.36 0.50; Zr -0.44 2.66 -1.06; Zr 0.19 -2.33 -1.84; Zr -1.28 -0.50 2.73; Zr 1.65 0.18 -2.81; Zr 1.71 0.04 2.95; Cu 2.37 2.34 -1.29"}}}, {"hop": 3, "cell": 2, "between_sites_of": "Cu", "barrier_eV": {"r²SCAN": 2.13, "PBEsol": 2.08, "RPBE": 1.94}, "end_over_start_eV": {"r²SCAN": -0.01, "PBEsol": -0.06, "RPBE": 0.05}, "substitution_energy_eV": {"r²SCAN": -2.23, "PBEsol": -2.02, "RPBE": -2.03}, "binding_to_the_vacancy_eV": {"r²SCAN": 0.06, "PBEsol": 0.03, "RPBE": 0.05}, "activation_over_the_host's_own_atom_eV": {"RPBE": 0.22}, "barrier_of_the_host's_own_atom_eV": {"PBEsol": 1.83}, "vacancy's_formation_energy_with_no_guest_eV": {"PBEsol": 1.41, "RPBE": 1.33}, "log10_of_the_hop's_rate_per_s": {"100 °C": {"r²SCAN": -15.8, "PBEsol": -15.1, "RPBE": -13.4, "spread": 2.4}, "400 °C": {"r²SCAN": -2.8, "PBEsol": -2.4, "RPBE": -1.4, "spread": 1.4}}, "in_r²SCAN": {"with_no_vacancy": {"distance_from_the_site_Å": 0.1, "neighbours": {"Cu": {"count": 1, "shortest_Å": 2.78, "mean_Å": 2.78}, "Zr": {"count": 9, "shortest_Å": 2.67, "mean_Å": 2.9}}, "charge_e": -2.42, "volume_Å³": 27.3, "moment_μB": 0.0, "cell's_moment_μB": 1.8}, "at_the_start": {"neighbours": {"Cu": {"count": 1, "shortest_Å": 2.76, "mean_Å": 2.76}, "Zr": {"count": 9, "shortest_Å": 2.67, "mean_Å": 2.88}}, "charge_e": null, "moment_μB": 0.0, "cell's_moment_μB": 0.4, "atoms_near": "Zr -0.08 2.59 0.62; Cu -2.32 1.35 -0.61; Zr 2.34 -1.35 0.79; Zr -0.53 -2.27 1.62; Zr -2.18 -1.50 -1.06; Zr 2.34 0.86 -1.42; Zr -0.66 0.87 -2.68; Zr 1.06 0.41 2.71; Zr 0.86 -1.83 -2.19; Zr -2.45 0.24 1.89"}, "at_the_top": {"neighbours": {"Cu": {"count": 2, "shortest_Å": 2.9, "mean_Å": 3.01}, "Zr": {"count": 6, "shortest_Å": 2.58, "mean_Å": 2.81}}, "charge_e": null, "moment_μB": 0.0, "cell's_moment_μB": 1.0}, "moving_most_across_the_top": "the guest", "at_the_end": {"neighbours": {"Cu": {"count": 2, "shortest_Å": 2.7, "mean_Å": 2.84}, "Zr": {"count": 9, "shortest_Å": 2.66, "mean_Å": 2.95}}, "charge_e": -2.24, "volume_Å³": 27.1, "moment_μB": 0.0, "cell's_moment_μB": 1.1}, "jump_Å": 3.35, "neighbours_left_behind": 6, "other_atoms_that_moved_over_1_Å": ["Zr 1.1"], "band": [[0.0, 0.0], [0.1, 0.16], [0.3, 0.55], [0.7, 1.28], [1.4, 1.9], [1.9, 2.18], [2.5, 1.51], [2.9, 0.73], [3.2, 0.34], [3.3, 0.13], [3.4, 0.05]], "moved_with_spin": false, "rise_in_the_cell's_pressure_from_start_to_top_GPa": 0.36, "estimated_change_at_a_relaxed_volume_eV": {"barrier": 0.0}}}, {"hop": 4, "cell": 3, "between_sites_of": "Cu", "barrier_eV": {"r²SCAN": 0.27, "PBEsol": 0.27}, "end_over_start_eV": {"r²SCAN": -0.56, "PBEsol": -0.6, "RPBE": -0.49}, "substitution_energy_eV": {"r²SCAN": -1.8, "PBEsol": -1.58, "RPBE": -1.66}, "binding_to_the_vacancy_eV": {"r²SCAN": 0.32, "PBEsol": 0.33, "RPBE": 0.23}, "activation_over_the_host's_own_atom_eV": {"r²SCAN": -0.17, "PBEsol": -0.13, "RPBE": -0.1}, "barrier_of_the_host's_own_atom_eV": {"r²SCAN": 0.12, "PBEsol": 0.07, "RPBE": 0.08}, "log10_of_the_hop's_rate_per_s": {"100 °C": {"r²SCAN": 9.2, "PBEsol": 9.3, "RPBE": 10.1, "spread": 0.9}, "400 °C": {"r²SCAN": 11.1, "PBEsol": 11.1, "RPBE": 11.6, "spread": 0.5}}, "in_r²SCAN": {"with_no_vacancy": {"distance_from_the_site_Å": 0.0, "neighbours": {"Cu": {"count": 3, "shortest_Å": 2.54, "mean_Å": 2.61}, "Zr": {"count": 7, "shortest_Å": 2.65, "mean_Å": 2.86}}, "charge_e": null, "moment_μB": 0.0, "cell's_moment_μB": 2.3}, "at_the_start": {"neighbours": {"Cu": {"count": 2, "shortest_Å": 2.78, "mean_Å": 2.8}, "Zr": {"count": 7, "shortest_Å": 2.65, "mean_Å": 2.84}}, "charge_e": null, "moment_μB": 0.0, "cell's_moment_μB": 1.1}, "at_the_top": {"neighbours": {"Zr": {"count": 6, "shortest_Å": 2.71, "mean_Å": 2.82}}, "charge_e": -1.94, "volume_Å³": 28.0, "moment_μB": 0.0, "cell's_moment_μB": 0.4}, "moving_most_across_the_top": "the guest", "at_the_end": {"neighbours": {"Cu": {"count": 4, "shortest_Å": 2.69, "mean_Å": 2.78}, "Zr": {"count": 7, "shortest_Å": 2.83, "mean_Å": 2.91}}, "charge_e": null, "moment_μB": 0.0, "cell's_moment_μB": 0.2}, "jump_Å": 1.82, "neighbours_left_behind": 4, "other_atoms_that_moved_over_1_Å": [], "band": [[0.0, 0.0], [0.1, 0.05], [0.3, 0.11], [0.8, 0.31], [1.2, -0.01], [1.8, -0.47], [1.8, -0.51]], "moved_with_spin": false, "rise_in_the_cell's_pressure_from_start_to_top_GPa": -0.1, "estimated_change_at_a_relaxed_volume_eV": {"barrier": 0.0}}}], "run_times": ["r²SCAN relaxations and elastic bands in our DFT code, for a hop into a vacancy, 6 runs (99 atoms): 26 to 55 s each on one H100.", "searches for lower electronic states, and single points in r²SCAN, PBEsol and RPBE, in our DFT code, 7 runs (99 to 100 atoms): 1,885 to 15,187 s each on 16 vCPUs (AMD EPYC, Intel Xeon).", "a search for paths on the learned potential PET-MAD-S 1.6, 4 runs (99 atoms): 362 to 671 s each on 4 vCPUs (AMD EPYC, Intel Xeon).", "searches for lower electronic states, and single points in r²SCAN, PBEsol and RPBE, in our DFT code, 8 runs (99 to 100 atoms): 55 to 313 s each on one H100.", "r²SCAN relaxations in our DFT code, of a guest on the host's site, 4 runs (100 atoms): 199 to 304 s each on 8 vCPUs (AMD EPYC 9755).", "r²SCAN relaxations and elastic bands in our DFT code, for a hop into a vacancy, 2 runs (99 atoms): 30 to 34 s each on one H200.", "r²SCAN relaxation of an element's crystal in our DFT code, 3 runs (1 to 2 atoms): 10 to 25 s each on 8 vCPUs (AMD EPYC).", "PBEsol relaxation of an element's crystal in our DFT code, 3 runs (1 to 2 atoms): 7 to 16 s each on 8 vCPUs (AMD EPYC).", "RPBE relaxation of an element's crystal in our DFT code, 3 runs (1 to 2 atoms): 7 to 18 s each on 8 vCPUs (AMD EPYC)."]}